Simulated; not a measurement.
{"formula": "MnBr2", "space_group": "P-3m1", "property": "altermagnetism and spin splitting", "method": {"name": "r²SCAN+U+rVV10 (U = 1.7 eV on Mn)", "program": "dft", "known_error": "Its classing of a given order agreed with a second analysis for all 137 antiferromagnets in our tests, so it is as sure as the calculated order and structure."}, "notes": ["These values belong to the calculated collinear order, which may well not be the real one, and another order would have others.", "The remaining notes are on the crystal's structure and ground state.", "In our tests on five chlorides and bromides, the gap in r²SCAN with a U was up to 1.5 eV too narrow.", "r²SCAN+U+rVV10 can choose the wrong magnetic order, or give one to a crystal that really has none."], "structure": {"cell": {"a": 3.861, "c": 6.243}, "sites": [["Mn", "1a", 0, 0, 0], ["Br", "2d", "1/3", "2/3", 0.243]], "relaxed_in": "r²SCAN+U+rVV10 (U = 1.7 eV on Mn)", "starting_structure": "a calculated one from the Materials Project"}, "values": {"is_altermagnet": false, "largest_spin_moment_within_a_sphere_μB": 4.57}, "measured": ["Measured: ordered moment 5 μB (CdI2 type, for Mn)."], "ground_state": {"method": "r²SCAN+U+rVV10", "program": "dft", "energy_above_hull_meV_per_atom": 0, "magnetic_order": "antiferromagnetic"}, "notes_on_the_results": {"notes": ["In the calculated order, spins are parallel out to 3.86 Å, and opposed in all of the Mn–Mn pairs at 6.24 Å and in none at 6.69 Å. The real crystal's pattern can be another.", "It isn't an altermagnet, since a translation takes one spin's atoms to the other's, which makes the two spins' bands the same at every k-point. None of the orders that were searched is one."]}}